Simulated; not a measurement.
{"series": "Exchange of OtBu in In(OtBu)3 with a co-reactant, in the gas", "what_changes": "the co-reactant", "about": "These values are gathered from the members' own records, and the series may have further members that aren't given here. A pair of members is compared in the methods that have both. The methods disagree on it if two put it in opposite orders, each by more than any stated margin, and it's otherwise too close to tell if one is within that margin. Signs are counted likewise. A percentage is null where the mean size is within the margin. Agreement between methods doesn't show that they're right.", "quantities": [{"quantity": "the reaction's enthalpy at 298 K, in kJ/mol", "methods_and_checks": ["Single points, in Gaussian bases, on PBE0-D3(BJ) structures, with shared vibrational and spin–orbit terms. CCSD(T) is in a triple-zeta basis, with MP2's correction to quadruple zeta. A member may never have been made. The check that follows covers only the members that are marked as within it. On 30 measured exchange enthalpies (nearly all the mean, per ligand, of replacing all of a centre's halides, methyls or hydrides with HF or water), ωB97M-V is off by a mean of 5 kJ/mol (11%), and passes the marks that were set beforehand."], "members": [{"member": "HF, which leaves F on the centre and gives H–OtBu", "ωB97M-V": -22.8, "PBE0-D3(BJ)": -23.1, "r²SCAN-D4": -26.5, "ωB97M(2)": -18.6, "CCSD(T)": -12.2}, {"member": "NH3, which leaves NH2 on the centre and gives H–OtBu", "ωB97M-V": 26.8, "PBE0-D3(BJ)": 24.5, "r²SCAN-D4": 31.9, "ωB97M(2)": 30.5, "CCSD(T)": 29.3}, {"member": "H2O, which leaves OH on the centre and gives H–OtBu", "ωB97M-V": 8.4, "PBE0-D3(BJ)": 7.5, "r²SCAN-D4": 8.3, "ωB97M(2)": 10.1, "CCSD(T)": 12.3}, {"member": "H2S, which leaves SH on the centre and gives H–OtBu", "ωB97M-V": -52.5, "PBE0-D3(BJ)": -60.6, "r²SCAN-D4": -50.9, "ωB97M(2)": -49.2, "CCSD(T)": -48.6}], "agreement": {"margin": 4.0, "all methods": {"on_each_member's_sign": {"agree": 4, "disagree": 0}, "on_each_pair's_order": {"agree": 6, "disagree": 0}}, "PBE0-D3(BJ) against ωB97M-V": {"on_each_member's_sign": {"agree": 4, "disagree": 0}, "on_each_pair's_order": {"agree": 6, "disagree": 0}, "mean_difference": -2.9, "mean_absolute_difference_as_percent_of_the_mean_size": 10.5, "mean_absolute_difference_in_changes_between_members_as_percent_of_their_mean_size": 9.2}, "r²SCAN-D4 against ωB97M-V": {"on_each_member's_sign": {"agree": 4, "disagree": 0}, "on_each_pair's_order": {"agree": 6, "disagree": 0}, "mean_difference": 0.725, "mean_absolute_difference_as_percent_of_the_mean_size": 9.5, "mean_absolute_difference_in_changes_between_members_as_percent_of_their_mean_size": 10.4}, "ωB97M(2) against ωB97M-V": {"on_each_member's_sign": {"agree": 4, "disagree": 0}, "on_each_pair's_order": {"agree": 6, "disagree": 0}, "mean_difference": 3.22, "mean_absolute_difference_as_percent_of_the_mean_size": 11.7, "mean_absolute_difference_in_changes_between_members_as_percent_of_their_mean_size": 2.9}, "CCSD(T) against ωB97M-V": {"on_each_member's_sign": {"agree": 4, "disagree": 0}, "on_each_pair's_order": {"agree": 6, "disagree": 0}, "mean_difference": 5.22, "mean_absolute_difference_as_percent_of_the_mean_size": 18.9, "mean_absolute_difference_in_changes_between_members_as_percent_of_their_mean_size": 9.0}}}, {"quantity": "the saddle point's enthalpy over the separate reactants at 298 K, in kJ/mol", "methods_and_checks": ["Single points, in Gaussian bases, on PBE0-D3(BJ) structures, with shared vibrational and spin–orbit terms. CCSD(T) is in a triple-zeta basis, with MP2's correction to quadruple zeta. A member may never have been made. The check that follows covers only the members that are marked as within it. A check on 9 measured activation energies (of β-hydride elimination from alkyls of B, Al and Ga, and of the decay of SiH4, Si2H6 and GeH4) missed its marks, as only 5 gave a saddle in PBE0. With ωB97M-V added for such saddles, 9 of the same cases give one, and ωB97M-V is off by a mean of 10 kJ/mol (6.3%), and most on Si2H6, whose saddle lies under its products. Its changes between like molecules are 83% off, and too few are clear for a verdict. Any complex of the two reactants isn't calculated here. Where a Lewis acid meets a base such as NH3 or H2O, the barrier from their complex can be higher by 100 kJ/mol or more."], "members": [{"member": "NH3, which leaves NH2 on the centre and gives H–OtBu", "note": "The saddle lies below the separate reactants, which first bind to each other. In enthalpy the saddle lies below the separate products, so parting those takes more than this barrier.", "ωB97M-V": -38.7, "PBE0-D3(BJ)": -43.9, "r²SCAN-D4": -43.5, "ωB97M(2)": -33.9}, {"member": "H2O, which leaves OH on the centre and gives H–OtBu", "note": "The saddle lies below the separate reactants, which first bind to each other. In enthalpy the saddle lies below the separate products, so parting those takes more than this barrier.", "ωB97M-V": -53.4, "PBE0-D3(BJ)": -55.3, "r²SCAN-D4": -61.2, "ωB97M(2)": -48.8}, {"member": "H2S, which leaves SH on the centre and gives H–OtBu", "note": "The saddle lies below the separate reactants, which first bind to each other.", "ωB97M-V": -43.4, "PBE0-D3(BJ)": -52.0, "r²SCAN-D4": -53.8, "ωB97M(2)": -41.6}], "agreement": {"margin": 4.0, "all methods": {"on_each_member's_sign": {"agree": 3, "disagree": 0}, "on_each_pair's_order": {"agree": 2, "disagree": 0, "too_close_to_tell": 1}}, "PBE0-D3(BJ) against ωB97M-V": {"on_each_member's_sign": {"agree": 3, "disagree": 0}, "on_each_pair's_order": {"agree": 2, "disagree": 0, "too_close_to_tell": 1}, "mean_difference": -5.23, "mean_absolute_difference_as_percent_of_the_mean_size": 11.6, "mean_absolute_difference_in_changes_between_members_as_percent_of_their_mean_size": 45.6}, "r²SCAN-D4 against ωB97M-V": {"on_each_member's_sign": {"agree": 3, "disagree": 0}, "on_each_pair's_order": {"agree": 3, "disagree": 0}, "mean_difference": -7.67, "mean_absolute_difference_as_percent_of_the_mean_size": 17.0, "mean_absolute_difference_in_changes_between_members_as_percent_of_their_mean_size": 38.1}, "ωB97M(2) against ωB97M-V": {"on_each_member's_sign": {"agree": 3, "disagree": 0}, "on_each_pair's_order": {"agree": 3, "disagree": 0}, "mean_difference": 3.73, "mean_absolute_difference_as_percent_of_the_mean_size": 8.3, "mean_absolute_difference_in_changes_between_members_as_percent_of_their_mean_size": 20.4}}}]}